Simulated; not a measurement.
{"material": "amorphous SiO₂/largely crystalline HfO₂ with an oxide layer of 50% B and 50% Ca, at 10.9×10¹⁴ cations/cm²", "family": "thinner and thicker dipole layers between amorphous silica and largely crystalline hafnia", "design": {"dopant": "B", "codopant": "Ca", "share": 50, "cations": 12}, "added_cations_1e14_per_cm2": {"B": 5.44, "Ca": 5.44}, "method": "Learned potentials made this structure. NEP89 quenched the two films, and PET-MAD relaxed them, and then, with every mass set to 25 u, melted the middle of the stack at 5000 K, held it at 3200 K for 4.5 ps, cooled it to 1400 K in 9 ps and then to 100 K, and relaxed it. r²SCAN at 500 eV (PAW, Γ point, dipole correction) then relaxed it for up to 12 steps, towards 0.12 eV/Å. Atoms tagged 0 stayed where the potentials put them, and those tagged 2 moved as one body. The undoped stacks' and crystalline oxides' values were calculated beforehand in the DFT code, with the same PAW files. A threshold shift is the vacuum step of a blank, which is the same stack with a layer of HfO₂, less this stack's. The blank's layer has as many cations as this one. What HSE06 adds to the blank is taken from a blank with eight. No cell was tested for whether bonds still join the silica to the hafnia.", "check_against_measurements": "At this dose the method failed its check. With La, Al and Y, mean shifts from the blank were 0.37 V off, where predicting no shift gives 0.29, though the three came out in the measured order. From the stack with no layer, which wasn't the check's zero, they were 0.20 V off. The measured values were interpolated or scaled from other doses, and the other elements and quantities are unchecked at this one. No measured shift was compared for B. No measured shift was compared for Ca.", "limits": "There is no silicon channel, gate metal or fixed charge, and the layer was put at the interface by hand. The potentials have no explicit long-range electrostatics. PET-MAD's energies favour large dipoles more than r²SCAN's do, so it probably exaggerates differences between layers. The slab's free faces can set its gap. The melt's height is fixed by an assumed volume for each oxide, which the added thickness mostly repeats.", "note": "This is one small glass. Its step scatters from glass to glass by 0.6 to 1.2 V, depending on the layer, so only the mean of many is a prediction. A state's shares are as the DFT code divides it among the atoms, and another division would give other shares.", "zero_of_the_shifts": "The blank only adds HfO₂ to HfO₂, which should shift nothing, yet its vacuum step lies 0.41 ± 0.05 V from that of the stack with no layer, for an unknown cause. So the zero of these shifts is unsure by about that much, and those from the blank were mostly more negative than the measured ones.", "threshold_shift_of_all_cells_V": {"mean": -0.853, "standard_error": 0.074, "cells": 128, "mean_from_the_stack_with_no_layer": -0.443}, "r2SCAN": {"vacuum_step_hafnia_less_silica_eV": 0.79, "slab_gap_eV": 3.026, "highest_filled_state_shares": {"O": 0.95, "Si": 0.0, "Hf": 0.05, "B": 0.0, "Ca": 0.0}, "lowest_empty_state_shares": {"O": 0.68, "Si": 0.21, "Hf": 0.02, "B": 0.01, "Ca": 0.08}, "threshold_shift_V": -2.721, "largest_force_left_eV_per_angstrom": 0.077, "dopants": {"B": {"effective_coordination_number": 3.28, "oxygen_bond_angstrom": 1.412, "share_of_its_oxygens_on_Si": 0.11, "share_of_its_oxygens_on_Hf": 0.79}, "Ca": {"effective_coordination_number": 4.43, "oxygen_bond_angstrom": 2.303, "share_of_its_oxygens_on_Si": 0.2, "share_of_its_oxygens_on_Hf": 0.8}}, "Si_O_Si_bridges": 45, "oxygens_on_one_Si": 6, "O_O_bonds": 0}, "structure_from_the_learned_potentials": {"cell_angstrom": [10.5, 10.5, 29.0], "elements": "O O O Si O Si O Si O O O Si Si O Si O Si O O Si O O O Si Si O O O Si Si O Si O Si O Si O Si O Si O O Si O Si O O O O Si O O O O O O O O O O Si O Si O Si O O O O O Si O O O O O Hf O Hf Hf Hf Hf O O O O Hf O O Hf O O Hf O O Hf O O Hf O O O Hf O O O O Hf O Hf Hf O O O Hf O Hf O Hf O Hf O O Hf O O O O O O O O O O Hf Hf O Hf O Hf O O Hf O B O B O Ca O B O O B O Ca Ca O O O B O O Ca Ca B O O O O Ca", "tags": "000101100101110000010110110111000110101010011011010010101100001101010001111121112211212122222212221121112121221222111212111222212112112122122112111111111111111111111111111", "positions_angstrom": [[5.747, 2.725, 7.351], [1.735, 3.892, 5.383], [0.318, 4.396, 7.529], [6.349, 2.99, 8.797], [6.294, 5.914, 7.211], [4.912, 3.634, 11.228], [1.67, 4.004, 9.959], [0.259, 4.372, 5.902], [9.318, 0.576, 5.121], [9.836, 5.512, 13.485], [5.131, 6.697, 5.116], [8.838, 6.74, 13.064], [0.833, 5.003, 8.966], [10.408, 10.387, 12.216], [8.843, 1.992, 5.781], [10.344, 5.91, 5.498], [7.461, 5.685, 8.313], [9.013, 8.357, 5.761], [1.593, 8.544, 7.485], [5.696, 9.222, 11.385], [6.5, 4.325, 5.16], [5.368, 9.058, 9.798], [8.639, 7.836, 14.199], [5.953, 2.95, 5.762], [1.618, 7.832, 8.888], [5.327, 5.164, 11.599], [3.918, 0.04, 8.348], [10.195, 5.625, 9.969], [0.012, 7.008, 10.844], [4.175, 8.964, 8.719], [9.634, 3.344, 5.291], [9.035, 6.769, 5.963], [1.346, 0.962, 8.153], [1.763, 3.519, 11.51], [5.954, 2.549, 11.954], [6.416, 5.857, 5.582], [0.274, 8.17, 9.7], [2.049, 9.017, 6.002], [6.95, 1.756, 9.649], [10.226, 0.905, 8.184], [7.087, 6.251, 9.828], [4.352, 7.884, 7.454], [3.193, 3.701, 6.111], [1.828, 6.251, 8.646], [6.576, 6.229, 11.39], [0.735, 9.336, 5.145], [2.912, 8.475, 9.664], [7.519, 5.792, 12.677], [9.304, 1.963, 7.35], [7.091, 1.506, 11.252], [8.743, 6.346, 7.536], [9.842, 10.011, 7.457], [3.417, 3.27, 11.815], [4.4, 3.028, 5.198], [6.22, 7.748, 11.798], [3.531, 5.275, 6.592], [5.045, 3.498, 9.64], [4.582, 9.536, 12.547], [7.236, 1.981, 5.446], [2.794, 10.474, 6.11], [9.833, 9.723, 5.857], [7.792, 6.409, 5.008], [10.067, 1.17, 11.348], [0.842, 2.195, 11.599], [3.943, 6.858, 6.218], [9.863, 0.957, 9.748], [7.516, 4.09, 8.63], [9.16, 7.411, 11.63], [2.828, 7.73, 5.404], [3.059, 2.506, 7.233], [2.815, 0.906, 7.463], [8.59, 1.825, 11.796], [1.267, 7.065, 11.806], [6.762, 10.448, 11.535], [4.616, 8.53, 18.109], [2.462, 5.43, 20.214], [0.449, 5.557, 23.562], [7.361, 1.829, 17.976], [0.391, 6.223, 16.659], [0.287, 1.392, 19.826], [2.2, 8.221, 22.457], [7.448, 5.558, 23.562], [0.74, 10.176, 18.938], [7.346, 4.614, 18.846], [7.45, 6.81, 21.978], [5.791, 7.806, 20.406], [9.198, 8.221, 22.46], [5.474, 5.379, 19.814], [7.447, 4.086, 22.174], [5.695, 2.97, 22.464], [0.448, 9.336, 22.174], [9.197, 4.41, 23.989], [7.45, 0.305, 23.568], [7.446, 1.559, 21.986], [3.325, 6.412, 17.937], [0.448, 0.304, 23.568], [5.703, 9.658, 23.99], [2.198, 4.407, 23.992], [9.474, 9.108, 18.75], [7.22, 10.147, 14.727], [7.451, 9.338, 22.171], [5.159, 3.775, 17.998], [9.235, 3.998, 18.73], [9.191, 3.749, 16.605], [5.693, 1.602, 23.94], [9.132, 7.998, 20.393], [2.196, 6.85, 23.93], [0.753, 6.377, 19.975], [5.698, 6.852, 23.932], [3.947, 5.557, 23.56], [5.283, 9.57, 14.539], [3.945, 4.084, 22.172], [9.196, 9.656, 23.992], [9.2, 1.6, 23.94], [7.78, 8.124, 16.231], [2.267, 7.986, 20.274], [4.033, 6.857, 19.882], [2.196, 1.597, 23.943], [7.415, 6.57, 19.877], [5.696, 4.412, 23.986], [4.452, 6.671, 16.347], [5.742, 10.36, 19.284], [0.365, 7.53, 18.332], [2.196, 2.967, 22.467], [0.448, 6.809, 21.977], [3.948, 6.81, 21.977], [2.201, 9.655, 23.987], [8.989, 6.435, 16.34], [9.201, 6.85, 23.934], [5.946, 7.778, 15.323], [5.989, 2.991, 20.158], [0.448, 1.557, 21.985], [1.848, 2.533, 20.062], [1.513, 7.82, 16.079], [9.196, 2.969, 22.466], [6.892, 1.231, 16.167], [3.945, 1.558, 21.985], [5.701, 8.221, 22.458], [6.136, 5.57, 16.635], [3.95, 0.304, 23.568], [3.953, 9.337, 22.174], [9.351, 5.542, 20.008], [7.07, 1.236, 19.832], [0.448, 4.084, 22.175], [5.539, 9.561, 18.196], [1.362, 4.42, 12.784], [5.439, 4.272, 16.677], [0.62, 4.932, 18.209], [9.681, 10.059, 14.443], [1.556, 9.41, 14.3], [9.488, 2.401, 16.709], [8.956, 1.554, 15.756], [7.702, 7.795, 18.255], [0.64, 5.085, 13.766], [8.827, 0.218, 19.756], [2.276, 8.83, 18.148], [1.919, 9.158, 12.109], [4.918, 0.912, 15.173], [1.107, 5.205, 15.018], [4.138, 4.631, 15.92], [5.968, 4.131, 19.204], [10.208, 2.134, 17.871], [9.212, 9.383, 16.702], [2.845, 3.958, 18.657], [4.358, 2.936, 14.451], [2.167, 8.561, 15.131], [9.208, 2.74, 20.287], [6.189, 3.239, 15.769], [3.57, 8.389, 15.196], [6.243, 9.87, 17.013], [7.818, 4.804, 15.255]]}, "structure_after_r2SCAN": {"cell_angstrom": [10.5, 10.5, 29.0], "elements": "O O O Si O Si O Si O O O Si Si O Si O Si O O Si O O O Si Si O O O Si Si O Si O Si O Si O Si O Si O O Si O Si O O O O Si O O O O O O O O O O Si O Si O Si O O O O O Si O O O O O Hf O Hf Hf Hf Hf O O O O Hf O O Hf O O Hf O O Hf O O Hf O O O Hf O O O O Hf O Hf Hf O O O Hf O Hf O Hf O Hf O O Hf O O O O O O O O O O Hf Hf O Hf O Hf O O Hf O B O B O Ca O B O O B O Ca Ca O O O B O O Ca Ca B O O O O Ca", "tags": "000101100101110000010110110111000110101010011011010010101100001101010001111121112211212122222212221121112121221222111212111222212112112122122112111111111111111111111111111", "positions_angstrom": [[5.747, 2.725, 7.351], [1.735, 3.892, 5.383], [0.318, 4.396, 7.529], [6.362, 2.978, 8.792], [6.294, 5.914, 7.211], [4.884, 3.578, 11.186], [1.706, 3.848, 9.8], [0.259, 4.372, 5.902], [9.318, 0.576, 5.121], [9.8, 5.284, 13.205], [5.131, 6.697, 5.116], [8.772, 6.495, 12.89], [0.876, 4.958, 8.946], [10.351, 10.251, 12.128], [8.843, 1.992, 5.781], [10.344, 5.91, 5.498], [7.461, 5.685, 8.313], [9.013, 8.357, 5.761], [1.593, 8.544, 7.485], [5.637, 9.162, 11.328], [6.5, 4.325, 5.16], [5.398, 8.984, 9.725], [8.53, 7.564, 14.02], [5.953, 2.95, 5.762], [1.616, 7.796, 8.876], [5.178, 5.14, 11.52], [3.918, 0.04, 8.348], [10.231, 5.532, 9.941], [-0.017, 6.946, 10.784], [4.167, 8.957, 8.708], [9.634, 3.344, 5.291], [9.035, 6.769, 5.963], [1.346, 0.962, 8.153], [1.775, 3.356, 11.345], [5.961, 2.524, 11.893], [6.416, 5.857, 5.582], [0.228, 8.091, 9.616], [2.049, 9.017, 6.002], [6.967, 1.726, 9.602], [10.226, 0.905, 8.184], [6.997, 6.254, 9.779], [4.352, 7.884, 7.454], [3.193, 3.701, 6.111], [1.866, 6.218, 8.64], [6.452, 6.174, 11.325], [0.735, 9.336, 5.145], [2.896, 8.469, 9.641], [7.443, 5.584, 12.489], [9.304, 1.963, 7.35], [7.069, 1.452, 11.208], [8.743, 6.346, 7.536], [9.842, 10.011, 7.457], [3.404, 3.066, 11.69], [4.4, 3.028, 5.198], [6.161, 7.692, 11.79], [3.531, 5.275, 6.592], [5.044, 3.467, 9.6], [4.39, 9.421, 12.341], [7.236, 1.981, 5.446], [2.794, 10.474, 6.11], [9.833, 9.723, 5.857], [7.792, 6.409, 5.008], [10.03, 1.067, 11.324], [0.862, 2.038, 11.519], [3.943, 6.858, 6.218], [9.817, 0.923, 9.72], [7.516, 4.09, 8.63], [9.09, 7.276, 11.509], [2.828, 7.73, 5.404], [3.059, 2.506, 7.233], [2.815, 0.906, 7.463], [8.565, 1.744, 11.774], [1.24, 7.041, 11.727], [6.666, 10.416, 11.463], [4.304, 7.935, 17.628], [2.117, 4.776, 19.826], [0.096, 4.902, 23.174], [7.116, 1.267, 17.625], [0.08, 5.673, 16.356], [-0.04, 0.796, 19.459], [1.847, 7.566, 22.069], [7.094, 4.902, 23.174], [0.417, 9.578, 18.583], [6.99, 4.002, 18.467], [7.096, 6.155, 21.59], [5.43, 7.163, 19.995], [8.845, 7.566, 22.072], [5.084, 4.718, 19.406], [7.093, 3.431, 21.786], [5.342, 2.315, 22.076], [0.094, 8.681, 21.786], [8.843, 3.754, 23.601], [7.096, -0.35, 23.18], [7.093, 0.904, 21.598], [2.952, 5.832, 17.523], [0.095, -0.351, 23.18], [5.35, 9.003, 23.602], [1.845, 3.752, 23.604], [9.153, 8.517, 18.431], [6.852, 9.758, 14.311], [7.098, 8.683, 21.783], [4.839, 3.146, 17.575], [8.872, 3.386, 18.361], [8.897, 3.212, 16.228], [5.34, 0.947, 23.552], [8.769, 7.35, 20.012], [1.843, 6.195, 23.542], [0.414, 5.734, 19.605], [5.345, 6.198, 23.544], [3.594, 4.902, 23.172], [4.996, 9.077, 14.391], [3.591, 3.429, 21.784], [8.843, 9.001, 23.604], [8.846, 0.945, 23.552], [7.492, 7.564, 15.932], [1.92, 7.331, 19.885], [3.678, 6.184, 19.518], [1.842, 0.942, 23.555], [7.064, 5.943, 19.506], [5.342, 3.757, 23.598], [4.147, 6.114, 15.986], [5.444, 9.746, 18.842], [0.045, 6.946, 17.98], [1.843, 2.312, 22.079], [0.094, 6.154, 21.589], [3.595, 6.155, 21.589], [1.847, 9.0, 23.599], [8.69, 5.865, 15.935], [8.847, 6.196, 23.546], [5.692, 7.217, 14.968], [5.64, 2.35, 19.742], [0.095, 0.902, 21.597], [1.527, 1.908, 19.669], [1.119, 7.323, 15.689], [8.843, 2.314, 22.078], [6.59, 0.739, 15.825], [3.592, 0.903, 21.597], [5.348, 7.566, 22.07], [5.824, 4.995, 16.266], [3.597, -0.35, 23.18], [3.599, 8.682, 21.786], [9.0, 4.914, 19.624], [6.752, 0.621, 19.464], [0.095, 3.429, 21.787], [5.224, 8.963, 17.754], [1.364, 4.366, 12.489], [5.119, 3.71, 16.287], [0.278, 4.339, 17.857], [9.502, 9.656, 14.298], [1.401, 9.152, 14.199], [9.201, 1.866, 16.332], [8.658, 1.04, 15.371], [7.378, 7.173, 17.894], [0.564, 4.798, 13.524], [8.5, -0.398, 19.422], [1.962, 8.257, 17.815], [1.907, 9.105, 12.054], [4.523, 0.38, 15.056], [0.951, 4.667, 14.789], [3.837, 4.061, 15.535], [5.619, 3.492, 18.806], [9.922, 1.56, 17.474], [8.825, 8.911, 16.437], [2.512, 3.323, 18.265], [3.97, 2.322, 14.213], [1.879, 8.072, 14.844], [8.852, 2.11, 19.894], [5.898, 2.689, 15.359], [3.248, 7.724, 14.775], [5.933, 9.287, 16.572], [7.502, 4.249, 14.879]]}, "run_times": ["melt and quench of 2 cells with the learned potential PET-MAD, 64 runs (171 atoms): 2,069 to 6,524 s each on 4 vCPUs (AMD EPYC, Intel Xeon).", "r²SCAN relaxation, 128 runs (171 atoms): 123 to 849 s each on 16 vCPUs (AMD EPYC, Intel Xeon).", "HSE06 single point, 4 runs (171 atoms): 473 to 707 s each on 16 vCPUs (AMD EPYC)."]}